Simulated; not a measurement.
{"formula": "Hf2Ti", "space_group": "Pnma", "property": "orbital make-up of the electronic states", "method": {"name": "r²SCAN, with Löwdin's projections of the states", "program": "our DFT code", "known_error": "In our tests on 61 crystals, our DFT code and VASP agreed within 0.05 eV on a centre and 1 point on a share nine times in ten, but another choice of orbitals often changes a share by 10 to 60% of itself, and typically moves a centre by 0.1 eV, or by 0.3 for an early metal's d and 0.7 for a metal's p."}, "notes": ["Our DFT code projects the states on free atoms' orbitals, made orthogonal by Löwdin's method, and our own script averages over energy, so counts and shares are approximate.", "A shell's centre is the mean energy of the middle 80% of its filled states, over all its element's atoms, and its marks are the means around their 10% and 90% points. Its count includes its share of the bonds, so a formally empty shell has one too.", "Energies are from the Fermi level, and states are counted down to −17 eV. A shell may have gaps between its marks, so its centre is a mean and needn't be a level. Weight in a distant band can pull a mark far out, and the centre too.", "Densities of states are of both spins, and are converged to about 5%, except beside narrow peaks and in dips. Those at the Fermi level are averaged over about 0.1 eV, so beside a steep edge they take in its tail.", "The rest of the states lies in shells that aren't named, such as most elements' outer s, or in no orbital, as between the atoms. Most metals' empty p shells aren't projected on, so their neighbours' counts and shares take in part of that weight.", "These states are calculated without spin–orbit coupling, which would split Hf 5d."], "structure": {"cell": {"a": 8.419, "b": 3.055, "c": 9.67}, "sites": [["Hf", "4c", 0.0672, 0.25, 0.1345], ["Hf", "4c", 0.1028, 0.25, 0.6103], ["Ti", "4c", 0.2517, 0.25, 0.875]], "relaxed_in": "r²SCAN", "starting_structure": "a calculated one from the Open Quantum Materials Database"}, "values": {"filled_shells": {"Hf 5d": {"electrons_per_atom": 3.1, "centre_eV": -1.81, "lower_mark_eV": -3.4, "upper_mark_eV": -0.6}, "Ti 3d": {"electrons_per_atom": 2.9, "centre_eV": -1.37, "lower_mark_eV": -3.0, "upper_mark_eV": -0.4}}, "states_at_the_fermi_level_per_eV_per_atom": 0.86, "mean_states_per_eV_per_atom_in_ranges_from_the_fermi_level": {"−1.5 to 0 eV": 1.12, "−0.3 to 0 eV": 0.55, "0 to 0.3 eV": 1.39, "0 to 1.5 eV": 1.61}, "shares_at_the_fermi_level_percent": {"Hf 5d": 57, "Ti 3d": 29, "the rest": 13}, "states_at_the_fermi_level_per_eV_per_atom_of_its_element": {"Hf 5d": 0.74, "Ti 3d": 0.76}}, "ground_state": {"method": "r²SCAN", "program": "our DFT code", "energy_above_hull_meV_per_atom": 33, "magnetic_order": "none"}, "notes_on_the_results": {"notes": ["Within 1.5 eV of the Fermi level the density of states, per eV and atom and averaged over about 0.1 eV, is highest (2.13) at +1.45 eV. Within 1.5 eV of the Fermi level it is lowest (0.50) at −0.15 eV."]}, "run_times": {"this_property": ["Our DFT code, r²SCAN single point with density of states (12 atoms, 240 k-points, 1,176-point k-mesh for the density of states): 1.9 min on 16 vCPUs (Intel Xeon)."]}}